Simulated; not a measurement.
{"formula": "KNa2PuO5", "space_group": "Immm", "property": "altermagnetism and spin splitting", "method": {"name": "r²SCAN+U (U = 1 eV on Pu)", "program": "dft", "known_error": "Its classing of a given order agreed with a second analysis for all 137 antiferromagnets in our tests, so it is as sure as the calculated order and structure."}, "notes": ["The values leave out spin–orbit coupling.", "The remaining notes are on the crystal's structure and ground state.", "The moments on plutonium are the spins alone, without the orbital moment, which opposes the spin and is usually as large or larger. The real moments on plutonium, and their order, may be quite different, or they may vanish.", "With spin–orbit coupling a gap in r²SCAN+U is usually too narrow, so it needn't be nearer the real one than the gap without.", "r²SCAN+U can choose the wrong magnetic order, or give one to a crystal that really has none."], "structure": {"cell": {"a": 4.306, "b": 5.911, "c": 10.807}, "sites": [["K", "2a", 0, 0, 0], ["Na", "4j", 0.5, 0, 0.2775], ["Pu", "2c", 0.5, 0.5, 0], ["O", "2d", 0.5, 0, 0.5], ["O", "8l", 0, 0.2262, 0.3728]], "relaxed_in": "r²SCAN+U (U = 1 eV on Pu)", "starting_structure": "a calculated one from the Alexandria database"}, "values": {"is_altermagnet": false, "largest_spin_moment_within_a_sphere_μB": 1.11}, "ground_state": {"method": "r²SCAN+U", "program": "dft", "energy_above_hull_meV_per_atom": 35, "magnetic_order": "antiferromagnetic"}, "notes_on_the_results": {"notes": ["In the calculated order, spins are opposed in all of the Pu–Pu pairs at 4.31 Å and in all at 5.91 Å. The real crystal's pattern can be another.", "It isn't an altermagnet, since a translation takes one spin's atoms to the other's, which makes the two spins' bands the same at every k-point. None of the orders that were searched is one."]}}